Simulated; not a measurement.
{"formula": "Sr6Ag3Fe5O10Se4", "space_group": "C222", "property": "magnetic ground state among collinear orders", "method": {"name": "r²SCAN", "program": "dft", "known_error": "On oxides and halides that come out as metals without a U in our tests, it told rightly whether a magnet has a net moment or is an antiferromagnet in 25 of 44, and gave moments to 32 of 38 that have no magnetic order. Its competing phases and elements may have used any of our builds. Put on one zero, their energies agreed within 0.13 meV per atom in nine of ten, but about one magnetic run in fifty ended in another state."}, "notes": ["The moments are spins alone, and a site's is that within a sphere whose radius is about 0.4 of its atom's shortest bond.", "A label such as Fe1 counts that element's sites, in the structure's order.", "Moments that are too large can reverse the polarisation's sign, as they do in iron.", "In our tests r²SCAN made most magnetic metals' net moments too large, a few by over half. A weak moment can be several times too large, and even a large one may not be real.", "Without a U, r²SCAN can turn an insulating oxide or halide with moments into a metal."], "caution": "Some of these results are doubtful; see the notes after them.", "values": {"magnetic_order": "ferrimagnetic", "kind_of_order_is_decided_in_this_method": false, "net_moment_μB_per_formula_unit": 3.08, "magnetisation_T": 0.08, "site_moments_μB": {"Fe1": 2.93, "Fe2": [3.57, -3.57]}, "spin_polarisation_at_fermi_level_percent": -27, "list_of_orders": [{"order": "the ground state's order (spins opposed in all of the Fe2–Fe2 pairs at 3.78 Å, all at 3.99 Å and half of the Fe1–Fe2 pairs at 5.59 Å)", "energy_meV_per_magnetic_atom": -228}, {"order": "spins opposed in all of the Fe2–Fe2 pairs at 3.78 Å, half at 3.99 Å and none of the Fe1–Fe2 pairs at 5.59 Å", "energy_meV_per_magnetic_atom": -164}, {"order": "spins opposed in all of the Fe2–Fe2 pairs at 3.78 Å, half at 3.99 Å and half of the Fe1–Fe2 pairs at 5.59 Å", "energy_meV_per_magnetic_atom": -164}, {"order": "parallel spins", "energy_meV_per_magnetic_atom": 0}]}, "structure": {"cell": {"a": 5.621, "b": 28.379, "c": 5.621}, "sites": [["Ag", "2a", 0, 0, 0], ["Ag", "2b", 0, 0.5, 0], ["Ag", "2c", 0.5, 0, 0.5], ["Sr", "4k", 0.25, 0.25, 0.7505], ["Sr", "8l", 0.2477, 0.3797, 0.7522], ["Fe", "2d", 0, 0, 0.5], ["Fe", "8l", 0.2492, 0.1843, 0.2507], ["O", "4g", 0, 0.1754, 0], ["O", "4g", 0, 0.3249, 0], ["O", "4h", 0, 0.1756, 0.5], ["O", "4h", 0, 0.3244, 0.5], ["O", "4k", 0.25, 0.25, 0.2484], ["Se", "8l", 0.2391, 0.0657, 0.261]], "relaxed_in": "r²SCAN", "starting_structure": "a calculated one from the Materials Project"}, "ground_state": {"method": "r²SCAN", "program": "dft", "energy_above_hull_meV_per_atom": 72}, "notes_on_the_results": {"notes": ["By their coarse meshes of k-points, the list's energies can be several meV off.", "The polarisation is averaged over about 0.1 eV, and is negative since it favours the minority spin.", "The magnetic order is undecided, since most of the net moment is that of Fe spins, alone or in chains or layers, on which the other spins' couplings largely cancel, and no order was obtained that differs only in that these alternate. The values are for the one that ends lowest. Spins are opposed in all of the Fe2–Fe2 pairs at 3.73 Å and in all at 3.97 Å. The pairs that O bridges at over 140° are Fe–O–Fe at 3.73 Å (179°) and 3.97 Å (165 to 166°), all opposed.", "This is the lowest state found from 16 collinear starts. The list's distances and energies, per Fe, are from rougher runs with fewer k-points, on the structure relaxed from parallel spins. With the two compared states relaxed and with the full k-points, this state lies 247 meV per Fe below parallel spins. The list leaves out further states, from −160 up.", "It isn't a half-metal: the majority spin has a gap of 1.29 eV, but the bands that touch have opposite spins."]}}